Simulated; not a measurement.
{"formula": "KSrSmBr6", "space_group": "P-31c", "property": "orbital make-up of the electronic states", "method": {"name": "r²SCAN+rVV10, with Löwdin's projections of the states", "program": "our DFT code", "known_error": "In our tests on 61 crystals, our DFT code and VASP agreed within 0.05 eV on a centre and 1 point on a share nine times in ten, but another choice of orbitals often changes a share by 10 to 60% of itself, and typically moves a centre by 0.1 eV, or by 0.3 for an early metal's d and 0.7 for a metal's p."}, "notes": ["Our DFT code projects the states on free atoms' orbitals, made orthogonal by Löwdin's method, and our own script averages over energy, so counts and shares are approximate.", "A shell's centre is the mean energy of the middle 80% of its filled states, over all its element's atoms, and its marks are the means around their 10% and 90% points. Its count includes its share of the bonds, so a formally empty shell has one too.", "Energies are from the valence-band top, and states are counted down to −17 eV. A shell may have gaps between its marks, so its centre is a mean and needn't be a level. Weight in a distant band can pull a mark far out, and the centre too.", "The shares of the highest filled and the lowest empty state are means over any states that are degenerate with them. Those within 0.3 eV can differ, since a flatter band nearby can outweigh that state.", "The rest of the states lies in shells that aren't named, such as most elements' outer s, or in no orbital, as between the atoms. Most metals' empty p shells aren't projected on, so their neighbours' counts and shares take in part of that weight.", "The empty d shell of Sr is projected on for the shares, and not for the counts.", "The d shells of Sr and Sm are wide enough to take in part of the neighbours' states, so their weight in the filled states can be too high.", "These states are calculated without spin–orbit coupling, which would split Br 4p.", "The remaining notes are on the crystal's structure and ground state.", "Sm is calculated as trivalent, with its 4f electrons held in the core, so their moment and levels are left out. Its PAW file is pslibrary's, regenerated with an added f projector that was set by agreement with VASP.", "Sm's empty 4f level may really lie below the conduction band, and narrow the gap.", "The gap in r²SCAN+rVV10 is usually too narrow, unless a real 4f level lies inside it."], "structure": {"cell": {"a": 7.643, "c": 13.356}, "sites": [["K", "2b", 0, 0, 0], ["Sr", "2c", "1/3", "2/3", 0.25], ["Sm", "2d", "2/3", "1/3", 0.25], ["Br", "12i", 0.018, 0.3713, 0.6273]], "relaxed_in": "r²SCAN+rVV10", "starting_structure": "a calculated one from the Alexandria database"}, "values": {"filled_shells": {"K 3p": {"electrons_per_atom": 6.0, "centre_eV": -11.62, "lower_mark_eV": -11.7, "upper_mark_eV": -11.6}, "Sm 5d": {"electrons_per_atom": 1.7, "centre_eV": null, "lower_mark_eV": null, "upper_mark_eV": -1.0}, "Br 4p": {"electrons_per_atom": 5.6, "centre_eV": -1.02, "lower_mark_eV": -1.9, "upper_mark_eV": -0.3}}, "shares_within_0.3_eV_of_the_valence_band_top_percent": {"Br 4p": 98, "Sr 4d": 1, "Sm 5d": 1, "the rest": 1}, "shares_within_0.3_eV_of_the_conduction_band_bottom_percent": {"Sm 5d": 80, "Br 4p": 10, "Sr 4d": 4, "the rest": 6}, "shares_of_the_highest_filled_state_percent": {"Br 4p": 99, "the rest": 1}, "shares_of_the_lowest_empty_state_percent": {"Sm 5d": 73, "Sr 4d": 10, "Br 4p": 8, "the rest": 9}}, "ground_state": {"method": "r²SCAN+rVV10", "program": "our DFT code", "energy_above_hull_meV_per_atom": 52, "magnetic_order_without_4f_moments": "none"}, "notes_on_the_results": {"notes": ["Part of Sm 5d lies far down, among the s bands, which pull its lower mark down to −12.1 eV, and can pull its centre too, which comes out at −2.50 eV, so neither is given as a value.", "The highest energy at which K 3p holds most of the states is −11.60 eV, and the next band begins 9.35 eV above that."]}, "run_times": {"this_property": ["Our DFT code, r²SCAN+rVV10 single point with density of states, 2 runs (18 atoms, 48 k-points, 405-point k-mesh for the density of states): 26 to 41 s each on 16 vCPUs.", "Of these, the runs added for the analysis of the shells (methods run: r²SCAN+rVV10) used 6.9 vCPU-minutes.", "Of these, the runs added for the analysis of the band edges (methods run: r²SCAN+rVV10) used 11 vCPU-minutes.", "A calculation may also rest on runs that weren't added for it."]}}